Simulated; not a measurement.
{"formula": "La5Zn2Sn", "space_group": "I4/mcm", "property": "electric field gradients and quadrupole couplings", "method": {"name": "r²SCAN", "program": "dft", "known_error": "These runs use the DFT code's usual PAW data, as the ground state did."}, "notes": ["The gradients are for atoms at rest. Vzz is the tensor's principal value of largest size. A coupling is the size of eQVzz/h, for the isotope's tabulated quadrupole moment Q (Stone, IAEA, INDC(NDS)-0833, 2021). A site's number counts its element's sites in the structure's order.", "Spin–orbit coupling is left out, which can move the gradients at and beside Sn. In our tests it moved some heavy elements' by next to nothing, and Bi's in Bi₂Se₃ by over half.", "The gradients are those of the magnetic state, whose order, uneven filling of the orbitals or slight distortion can give a site a gradient or an asymmetry that the structure's symmetry forbids. Where it makes a site's atoms differ, the largest is given. An NQR line leaves out the hyperfine field of that order, which would split it.", "The remaining notes are on the crystal's structure and ground state.", "r²SCAN can give a metal moments that are too large, or that the real one lacks, and can choose the wrong order."], "caution": "Some of these results are doubtful; see the notes after them.", "structure": {"cell": {"a": 8.633, "c": 13.302}, "sites": [["La", "4c", 0, 0, 0], ["La", "16l", 0.1572, 0.6572, 0.3547], ["Zn", "8h", 0.1377, 0.6377, 0], ["Sn", "4a", 0, 0, 0.25]], "relaxed_in": "r²SCAN", "starting_structure": "a measured one from the Crystallography Open Database"}, "values": {"sites": {"La1": {"Vzz_1e21_V_per_m2": -5.51, "asymmetry": 0.0, "Vzz_axis": "along c (towards a neighbouring Sn)", "isotope": "139La", "quadrupole_coupling_size_MHz": 27.4, "highest_NQR_line_MHz": 5.88}, "La2": {"Vzz_1e21_V_per_m2": 7.85, "asymmetry": 0.87, "Vzz_axis": "along c", "isotope": "139La", "quadrupole_coupling_size_MHz": 39.1, "highest_NQR_line_MHz": 7.69}, "Zn": {"Vzz_1e21_V_per_m2": 2.75, "asymmetry": 0.56, "isotope": "67Zn", "quadrupole_coupling_size_MHz": 8.1, "highest_NQR_line_MHz": 2.3}, "Sn": {"Vzz_1e21_V_per_m2": -12.3, "asymmetry": 0.0}}}, "ground_state": {"method": "r²SCAN", "program": "dft", "energy_above_hull_meV_per_atom": 11, "magnetic_order": "ferromagnetic"}, "notes_on_the_results": {"notes": ["At Zn and Sn, a coarser mesh of k-points may change the gradient by up to a quarter, or by 0.04 × 10²¹ V/m² where it is small.", "Where the asymmetry is near 1, Vzz's sign and axis say little.", "The remaining notes are on the crystal's structure and ground state.", "Its cell's c ends 7% shorter than in the measured structure from which it began, which is beyond the usual error."]}, "run_times": {"this_property": ["r²SCAN single point with electric field gradients (16 atoms, 432 k-points, spin-polarised): 5.1 min on 16 vCPUs (Intel Xeon).", "r²SCAN single point with electric field gradients on a coarser k-mesh as a check (16 atoms, 200 k-points, spin-polarised): 3.8 min on 4 vCPUs (Intel Xeon).", "Together these used 96 vCPU-minutes."]}}